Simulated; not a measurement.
{"formula": "MoCr10C3", "space_group": "Fm-3m", "property": "electric field gradients and quadrupole couplings", "method": {"name": "r²SCAN", "program": "dft", "known_error": "In our tests on 74 crystals, none a known magnet or with a U, 83 quadrupole couplings lay typically 10% from the measured ones, but small ones can be far off, and in four salts with nearly degenerate d orbitals Fe's Mössbauer splittings were mostly 1.6 to 3 times too large."}, "notes": ["The gradients are for atoms at rest. Vzz is the tensor's principal value of largest size. A coupling is the size of eQVzz/h, for the isotope's tabulated quadrupole moment Q (Stone, IAEA, INDC(NDS)-0833, 2021). A site's number counts its element's sites in the structure's order.", "The remaining notes are on the crystal's structure and ground state.", "r²SCAN puts the magnetic metals Cr, Fe and Co too low in energy beside many of their compounds, so one that has been made can seem unstable, most of all where that element is among its competing phases.", "r²SCAN can give a metal moments that are too large, or that the real one lacks, and can choose the wrong order."], "caution": "Some of these results are doubtful; see the notes after them.", "structure": {"cell": {"a": 10.778}, "sites": [["Mo", "8c", 0.25, 0.25, 0.25], ["Cr", "32f", 0.3848, 0.3848, 0.3848], ["Cr", "48h", 0, 0.1707, 0.1707], ["C", "24e", 0.273, 0, 0]], "relaxed_in": "r²SCAN", "starting_structure": "a calculated one from the Alexandria database"}, "values": {"sites": {"Mo": {"Vzz_1e21_V_per_m2": 0.91, "asymmetry": 0.55, "isotope": "95Mo", "quadrupole_coupling_size_MHz": 0.484, "highest_NQR_line_MHz": 0.138}, "Cr1": {"Vzz_1e21_V_per_m2": 1.92, "asymmetry": 0.28, "isotope": "53Cr", "quadrupole_coupling_size_MHz": 6.96, "highest_NQR_line_MHz": 3.52}, "Cr2": {"Vzz_1e21_V_per_m2": 1.74, "asymmetry": 0.96, "isotope": "53Cr", "quadrupole_coupling_size_MHz": 6.32, "highest_NQR_line_MHz": 3.61}, "C": {"Vzz_1e21_V_per_m2": -0.42, "asymmetry": 0.11}}}, "ground_state": {"method": "r²SCAN", "program": "dft", "energy_above_hull_meV_per_atom": 125, "magnetic_order": "antiferromagnetic"}, "notes_on_the_results": {"notes": ["By Löwdin's projections, Cr1's d orbitals hold 5.10 electrons, and dxy + dx²−y² − (dxz + dyz)/2 − dz² is −0.14, with z along the axis of Vzz; Cr2's d orbitals hold 5.01 electrons, and dxy + dx²−y² − (dxz + dyz)/2 − dz² is −0.08, with z along the axis of Vzz. These counts move charge from anions to cations, so they compare only between sites with like neighbours, and to about 0.03 electron. A positive imbalance makes Vzz more positive, but uneven p orbitals, which aren't counted, often outweigh it.", "At Mo and C, a coarser mesh of k-points may change the gradient by up to a quarter, or by 0.04 × 10²¹ V/m² where it is small.", "The gradients are those of the magnetic state, whose order, uneven filling of the orbitals or slight distortion can give a site a gradient or an asymmetry that the structure's symmetry forbids. Where it makes a site's atoms differ, the largest is given. Vzz runs from +1.59 to +1.92 at Cr1, from +1.13 to +1.74 at Cr2 and from −0.42 to +0.32 at C. An NQR line leaves out the hyperfine field of that order, which would split it.", "Where the asymmetry is near 1, Vzz's sign and axis say little.", "The remaining notes are on the crystal's structure and ground state.", "A non-collinear magnetic order, of which none was calculated, is likely to be lower.", "In its magnetic order, a distortion strains the crystal by up to 0.3% and shifts atoms by up to 0.08 Å, which is averaged out in the structure that is given."]}, "run_times": {"this_property": ["r²SCAN single point with electric field gradients, 2 runs (28 atoms, spin-polarised): 8.4 min (6×6×6 k-mesh) and 24 min (7×7×7 k-mesh) on 16 vCPUs (AMD EPYC).", "r²SCAN single point (28 atoms, 7×7×7 k-mesh, spin-polarised): 22 min on 16 vCPUs (Intel Xeon).", "Together these used 15 vCPU-hours."]}}